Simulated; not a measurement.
{"formula": "YNbSn", "space_group": "P4/nmm", "property": "Bader charges", "method": {"name": "r²SCAN, with Bader's analysis of the density", "program": "our DFT code", "known_error": "In our tests on over 100 crystals, our DFT code's and VASP's mean charges of an element differed by 0.01 e in the median, and by about 0.3 e at most, in perchlorates, where our DFT code's match a calculation with all the electrons."}, "notes": ["A Bader charge is not an oxidation state: in a salt it's usually smaller, and in an alloy it also counts how the atoms share the space.", "Our own script averages the atoms' charges, and gives any maximum of the density on a bond between two like atoms of a non-metal or metalloid to those atoms.", "Electrons between the atoms, as in an electride, count as an atom's unless the density has a maximum there.", "The values leave out spin–orbit coupling.", "The remaining notes are on the crystal's structure and ground state.", "r²SCAN can give a metal moments that are too large, or that the real one lacks, and can choose the wrong order."], "values": {"mean_charges_e": {"Y": 1.52, "Nb": 0.3, "Sn": -1.82}, "mean_basin_volumes_Å3": {"Y": 17.8, "Nb": 20.1, "Sn": 34.1}}, "structure": {"origin_choice": 2, "cell": {"a": 4.192, "c": 8.197}, "sites": [["Y", "2c", 0.25, 0.25, 0.3508], ["Nb", "2a", 0.75, 0.25, 0], ["Sn", "2c", 0.25, 0.25, 0.7514]], "relaxed_in": "r²SCAN", "starting_structure": "a calculated one from the Alexandria database"}, "ground_state": {"method": "r²SCAN", "program": "our DFT code", "energy_above_hull_meV_per_atom": 49, "magnetic_order": "ferromagnetic"}, "run_times": {"this_property": ["Our DFT code, r²SCAN single point with Bader charges (6 atoms, 576 k-points, spin-polarised): 55 s on 4 vCPUs (AMD EPYC)."]}}